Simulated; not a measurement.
{"formula": "C7H10AgN3O3", "space_group": "P-1", "property": "Bader charges", "method": {"name": "r²SCAN+rVV10, with Bader's analysis of the density", "program": "our DFT code", "known_error": "In our tests on over 100 crystals, our DFT code's and VASP's mean charges of an element differed by 0.01 e in the median, and by about 0.3 e at most, in perchlorates, where our DFT code's match a calculation with all the electrons."}, "notes": ["Sites are numbered by element in the order of the structure's list, and are given only where an element's atoms differ by 0.05 e or more.", "A Bader charge is not an oxidation state: in a salt it's usually smaller, and in an alloy it also counts how the atoms share the space.", "Our own script averages the atoms' charges, and gives any maximum of the density on a bond between two like atoms of a non-metal or metalloid to those atoms.", "The remaining notes are on the crystal's structure and ground state.", "r²SCAN+rVV10 puts Cu's and Ag's filled d levels too high, so such a compound's gap is typically 0.6 to 1.1 eV too narrow, and can close."], "values": {"mean_charges_e": {"Ag": 0.59, "C": 0.19, "O": -0.59, "N": -0.51, "H": 0.14}, "charges_of_unlike_sites_e": {"C1": -0.03, "C2": 0.52, "C3": -0.03, "C4": -0.02, "C5": 0.5, "C6": 0.01, "C7": 0.35, "N1": -1.3, "N2": -1.11, "N3": 0.87, "H1": 0.1, "H2": 0.43, "H3": 0.06, "H4": 0.08, "H5": 0.45, "H6": 0.07, "H7": 0.03, "H8": 0.01, "H9": 0.13, "H10": 0.05}, "mean_basin_volumes_Å3": {"Ag": 20.1, "C": 9.4, "O": 14.8, "N": 10.0, "H": 5.3}}, "structure": {"cell": {"a": 7.521, "b": 7.652, "c": 8.076, "alpha": 95.46, "beta": 110.54, "gamma": 98.13}, "sites": [["Ag", "2i", 0.1506, 0.3985, 0.079], ["C", "2i", 0.0652, 0.8472, 0.6652], ["C", "2i", 0.0744, 0.9365, 0.2108], ["C", "2i", 0.0968, 0.0956, 0.3219], ["C", "2i", 0.2457, 0.9527, 0.7607], ["C", "2i", 0.2582, 0.1105, 0.8664], ["C", "2i", 0.2461, 0.8705, 0.1943], ["C", "2i", 0.3312, 0.7564, 0.3368], ["O", "2i", 0.2146, 0.4355, 0.6536], ["O", "2i", 0.3375, 0.5951, 0.9192], ["O", "2i", 0.4834, 0.6268, 0.7312], ["N", "2i", 0.1015, 0.1635, 0.8827], ["N", "2i", 0.196, 0.5888, 0.3152], ["N", "2i", 0.3454, 0.552, 0.769], ["H", "2i", 0.0498, 0.7214, 0.5832], ["H", "2i", 0.0653, 0.613, 0.3138], ["H", "2i", 0.2065, 0.7929, 0.0614], ["H", "2i", 0.2402, 0.1738, 0.3958], ["H", "2i", 0.2494, 0.527, 0.4241], ["H", "2i", 0.3754, 0.9098, 0.7573], ["H", "2i", 0.3569, 0.9859, 0.209], ["H", "2i", 0.3703, 0.8337, 0.4702], ["H", "2i", 0.3959, 0.1977, 0.9436], ["H", "2i", 0.4633, 0.7215, 0.3264]], "relaxed_in": "r²SCAN+rVV10", "starting_structure": "a measured one from the Crystallography Open Database"}, "ground_state": {"method": "r²SCAN+rVV10", "program": "our DFT code", "energy_above_hull_meV_per_atom": 353, "magnetic_order": "none"}, "notes_on_the_results": {"notes": ["The remaining notes are on the crystal's structure and ground state.", "Its volume ends 6% smaller than in the measured structure from which it began. The calculation leaves out thermal and zero-point expansion."]}, "run_times": {"this_property": ["Our DFT code, r²SCAN+rVV10 single point with Bader charges (48 atoms, 100 k-points): 28 s on 16 vCPUs (AMD EPYC)."]}}